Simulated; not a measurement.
{"formula": "Ag5Au6Ga", "space_group": "Cmmm", "property": "Mössbauer parameters", "of": {"nucleus": "197Au"}, "method": {"name": "r²SCAN", "program": "dft", "known_error": "Those of linear gold(I) were 11 to 38% too small, and those of square-planar gold(III) up to 1.9 mm/s off, most of all where the measured one is near zero."}, "notes": ["Spin–orbit coupling is left out, which can move the gradients at and beside Au. In our tests it moved some heavy elements' by next to nothing, and Bi's in Bi₂Se₃ by over half.", "Where the asymmetry is near 1, the signs and Vzz's axis say little."], "caution": "Some of these results are doubtful; see the notes after them.", "structure": {"cell": {"a": 4.09, "b": 12.338, "c": 8.205}, "sites": [["Ag", "2a", 0, 0, 0], ["Ag", "4i", 0, 0.334, 0], ["Ag", "4j", 0, 0.3334, 0.5], ["Au", "4l", 0, 0.5, 0.2573], ["Au", "8n", 0, 0.1657, 0.252], ["Ga", "2d", 0, 0, 0.5]], "relaxed_in": "r²SCAN", "starting_structure": "a calculated one from the Alexandria database"}, "values": {"sites": {"Au1": {"isomer_shift_mm_per_s": null, "quadrupole_splitting_mm_per_s": 0.89, "Vzz_1e21_V_per_m2": 7.28, "asymmetry": 0.99}, "Au2": {"isomer_shift_mm_per_s": null, "quadrupole_splitting_mm_per_s": 0.62, "Vzz_1e21_V_per_m2": 5.64, "asymmetry": 0.44, "Vzz_axis": "at 27° to its shortest bond (to Ga)"}}}, "ground_state": {"method": "r²SCAN", "program": "dft", "energy_above_hull_meV_per_atom": 27, "magnetic_order": "none"}, "notes_on_the_results": {"notes": ["The parameters are for atoms at rest. Velocities are for the γ ray of 77.3 keV. The splitting has the sign of eQVzz, for the ground level's tabulated quadrupole moment Q of +547 mb (Stone, IAEA, INDC(NDS)-0833, 2021). A site's number counts its element's sites in the structure's order.", "At Au1 the isomer shift comes out as +0.87 mm/s.", "At Au1, a coarser mesh of k-points changes the quadrupole splitting by 0.05 mm/s.", "At Au1 the asymmetry is so near 1 that the quadrupole splitting and Vzz have no sign.", "At Au2 the isomer shift comes out as +0.62 mm/s.", "At Au2, a coarser mesh of k-points changes the quadrupole splitting by 0.05 mm/s.", "By Löwdin's projections in the DFT code, Au1's d orbitals hold 9.75 electrons, and dxy + dx²−y² − (dxz + dyz)/2 − dz² is 0.00, with z along the axis of Vzz; Au2's d orbitals hold 9.77 electrons, and dxy + dx²−y² − (dxz + dyz)/2 − dz² is +0.01, with z along the axis of Vzz. These counts move charge from anions to cations, so they compare only between sites with like neighbours, and to about 0.03 electron. A positive imbalance makes Vzz more positive, but uneven p orbitals, which aren't counted, often outweigh it.", "The isomer shift is against a source in Pt, from the density at the nucleus by a straight line that is fitted to the measured shifts of 12 sites. It misses those by nearly a fifth of their range, so the shift isn't given as a value.", "The remaining notes are on the crystal's structure and ground state.", "The crystal's relaxation began in space group P2/m with 12 atoms in the primitive cell, and ended within 0.03 Å of the higher symmetry of space group Cmmm."]}, "run_times": {"this_property": ["r²SCAN single point with electric field gradients (12 atoms, 960 k-points): 3.8 min on 4 vCPUs (Intel Xeon).", "r²SCAN single point with electric field gradients on a coarser k-mesh as a check (12 atoms, 432 k-points): 58 s on 4 vCPUs (Intel Xeon).", "r²SCAN single point (12 atoms, 432 k-points): 19 s on 16 vCPUs (Intel Xeon).", "Together these used 24 vCPU-minutes."]}}